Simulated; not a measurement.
{"formula": "La5RuBi2", "space_group": "Pnma", "property": "relaxed structure and formation energy", "method": {"name": "r²SCAN+rVV10", "program": "our DFT code", "known_error": "On compounds with a large volume per atom in our tests, it missed measured formation enthalpies by 0.06 eV per atom and volumes by 1.7% on average. Its competing phases and elements may have used any of our builds. Put on one zero, their energies agreed within 0.13 meV per atom in nine of ten, but about one magnetic run in fifty ended in another state."}, "notes": ["DFT took every step of the relaxation. No distortion of lower symmetry was looked for, except any that an order of spins or orbitals brings, so the crystal may be unstable against one.", "The values with spin–orbit coupling rest on a further run, with no atom moved. All the others leave it out. In our tests on six compounds, our DFT code and VASP differed by 0.01 eV per atom on average in the coupling's effect on the formation energy.", "The hull is built from a list of measured and predicted phases of these elements, in the same method. Most of those were relaxed by a learned potential and then loosely by DFT, which in a few left the potential's cell as it was.", "In our tests the cohesive energies of 22 transition metals missed by 0.4 eV per atom on average, and a compound carries its elements' errors in proportion.", "Without spin–orbit coupling, which lowers free atoms of Tl, Pb, Bi and Po, the cohesive energy is too high.", "The states at the Fermi level are averaged over about 0.1 eV.", "A label such as La1 counts that element's sites, in the structure's order.", "The formation energy is relative to double hcp La, hcp Ru and rhombohedral Bi.", "Our list of phases has no other structure of this formula, so none was compared."], "structure": {"cell": {"a": 12.963, "b": 9.269, "c": 8.448}, "sites": [["La", "4c", 0.0036, 0.25, 0.0428], ["La", "4c", 0.1949, 0.25, 0.6156], ["La", "4c", 0.3029, 0.25, 0.1438], ["La", "8d", 0.0617, 0.5331, 0.3154], ["Ru", "4c", 0.0136, 0.25, 0.4242], ["Bi", "8d", 0.1741, 0.0075, 0.9192]], "relaxed_in": "r²SCAN+rVV10", "before_relaxation": {"source": "a calculated one from the Alexandria database", "space_group": "Pnma", "cell": {"a": 13.026, "b": 9.32, "c": 8.499}, "sites": [["La", "4c", 0.004, 0.25, 0.0466], ["La", "4c", 0.1938, 0.25, 0.6146], ["La", "4c", 0.302, 0.25, 0.1451], ["La", "8d", 0.0624, 0.5366, 0.3161], ["Ru", "4c", 0.0133, 0.25, 0.4243], ["Bi", "8d", 0.1735, 0.0078, 0.9196]]}}, "values": {"formation_energy_eV_per_atom": -0.826, "energy_above_hull_meV_per_atom": 0, "cohesive_energy_eV_per_atom": 4.94, "band_gap_eV": 0.0, "states_at_fermi_level_per_eV_per_atom": 0.88, "unenhanced_sommerfeld_coefficient_mJ_per_K2_per_mol_of_atoms": 2.07, "density_g_per_cm3": 7.94, "volume_Å3_per_atom": 31.72, "magnetic_order": "none", "formation_energy_with_spin_orbit_eV_per_atom": -0.813, "band_gap_with_spin_orbit_eV": 0.0, "states_at_fermi_level_with_spin_orbit_per_eV_per_atom": 0.88, "dimensions_of_bonding": 3, "is_polar": false, "nearest_neighbours_Å": {"La–Ru": 2.79, "La–Bi": 3.32}, "neighbours": {"La1": "1 Ru at 3.22 Å, 4 Bi (2 at 3.32 and 2 at 3.33 Å) and 6 La at 3.57 to 3.97 Å", "La2": "1 Ru at 2.85 Å, 4 Bi (2 at 3.37 and 2 at 3.42 Å) and 8 La at 3.93 to 4.22 Å", "La3": "1 Ru at 2.79 Å, 4 Bi (2 at 3.35 and 2 at 3.38 Å) and 4 La (1 at 3.71, 2 at 3.85 and 1 at 3.97 Å)", "La4": "2 Ru at 2.85 and 3.14 Å (107° apart), 3 Bi (1 at 3.54, 1 at 3.65 and 1 at 3.67 Å) and 8 La at 3.56 to 4.10 Å", "Ru": "7 La at 2.79 to 3.22 Å", "Bi": "9 La at 3.32 to 3.67 Å"}, "lowest_mixture_of_other_formulas": [{"formula": "La3RuBi", "space_group": "Pnma", "share_of_atoms": 0.625, "formation_energy_eV_per_atom": -0.735, "structure_is_by_analogy": true}, {"formula": "La2Bi", "space_group": "I4/mmm", "share_of_atoms": 0.375, "formation_energy_eV_per_atom": -0.93, "structure_is_from": "the Materials Project"}], "energy_above_that_mixture_meV_per_atom": -18}, "notes_on_the_results": {"notes": ["Started from a learned potential's guess instead, DFT ends with 20 of the 32 atoms over 0.15 Å from the places that are given, by up to 0.66 Å for Ru, in a cell that is strained by up to 3%. That is 57 meV higher for all 32 atoms together.", "No lower state came from starting with parallel or opposed spins."]}, "run_times": {"relaxation_and_ground_state": ["The learned potential PET-MAD, first guess at the structure, which DFT may not use (32 atoms): 13 s on 4 vCPUs (AMD EPYC).", "Our DFT code, r²SCAN+rVV10 single point, 46 runs: from 9 s (32 atoms, 36 k-points, light settings) to 11 min (64 atoms, 24 k-points, spin-polarised, light settings) on 16 vCPUs, summing to 96 min.", "Our DFT code, r²SCAN+rVV10 relaxation, 9 runs (32 atoms): from 17 s (18 k-points, 4 steps) to 14 min (96 k-points, spin-polarised, 4 steps) on 16 vCPUs, summing to 49 min.", "Our DFT code, r²SCAN+rVV10 single point with band energies (32 atoms, 48 k-points, bands at 78 k-points): 2.9 min on 16 vCPUs (Intel Xeon).", "Our DFT code, r²SCAN+rVV10 single point with density of states (32 atoms, 24 k-points, 192-point k-mesh for the density of states): 54 s on 16 vCPUs (Intel Xeon).", "Our DFT code, r²SCAN+rVV10+SOC single point with density of states (32 atoms, 24 k-points, 192-point k-mesh for the density of states): 6.0 min on 16 vCPUs (Intel Xeon).", "Together these used 41 vCPU-hours."]}}